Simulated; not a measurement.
{"formula": "GeO2", "space_group": "P3_121", "property": "a dopant's or impurity's charge states, levels and formation energy", "of": {"defect": "interstitial Co"}, "series": ["Guests between the atoms in GeO2 (P3_121)", "Co between the atoms in different crystals"], "results": {"r²SCAN": {"method": {"name": "r²SCAN supercell at one k-point, searched from several starting structures in PBEsol, corrected for its size, and set against HSE06's band edges, with the energies of the states that are stable or nearly so from a larger supercell of 162 atoms", "program": "VASP 6.6.1 for the supercells and the alignment of the band edges, and our DFT code for the host's permittivities, gap in HSE06 and competing phases, with our own scripts for the search, the relaxations and the size correction", "known_error": "As it's run here, against 10 measured levels of interstitials (all in Si or Ge), this method was 0.08 eV off on average, or 7% of the gap (18% at worst), where guessing mid-gap is 27% off. Any that it didn't find in the gap (2) count as at its edge. That passed our mark. The tests of the method as it's run here weren't blind: the calculation, and our rules for which values count, were refined after results on those cases had been seen, though nothing was fitted to them. Formation energies were checked only for 8 interstitial 3d metals in Si, and were 0.43 eV (16%) from measured ones on average, and mostly too low.", "formation_energies": "They are VASP's, all lowered by 0.04 eV, which is our DFT code's difference from it on single points at a charge of +2, each with its own elements. That is because VASP's PAW files here are lighter. At a charge of −1 the shifted energy still lies about 0.41 eV below our DFT code's."}, "values": {"host_band_gap_in_HSE06_eV": 5.49, "stable_charges": [3, 2, 1, -1, -2], "transition_levels": [{"charges": "+3/+2", "above_valence_band_eV": 0.11, "below_conduction_band_eV": 5.38}, {"charges": "+2/+1", "above_valence_band_eV": 3.8, "below_conduction_band_eV": 1.69}, {"charges": "+1/-1", "above_valence_band_eV": 4.51, "below_conduction_band_eV": 0.98}, {"charges": "-1/-2", "above_valence_band_eV": 5.48, "below_conduction_band_eV": 0.0}], "formation_energy_with_fermi_level_at_valence_band_top_eV": {"+4": -4.91, "+3": -5.6, "+2": -5.49, "+1": -1.69, "0": 3.25, "-1": 7.33, "-2": 12.81, "-3": 18.93}, "formation_energy_with_fermi_level_in_mid_gap_eV": 0.0, "growth_for_these_energies": {"favours_the_defect": "most", "chemical_potentials_from_elements_at_0_K_eV": {"Co": -0.01}, "in_equilibrium_with": ["solid CoGe (structure by analogy)", "solid Co₂GeO₄ from the Materials Project"]}, "unpaired_electrons": {"+3": 4, "+2": 3, "+1": 2, "-1": 0, "-2": 1}, "capture_of_a_carrier": {"charge_before": 1, "captures": "hole", "zero_phonon_line_eV": 3.8, "relaxation_energy_eV": 1.35, "mean_phonon_energy_meV": null, "huang_rhys_factor": null, "classical_barrier_to_nonradiative_capture_eV": null, "emission_peak_if_radiative_eV": 2.45, "emission_width_at_300_K_eV": 0.72}}, "bader_charges": {"method": "Bader's partition of r²SCAN's density in our DFT code, on VASP's structures and spins, in units of e. They are usually much smaller than formal charges.", "by_the_cell's_charge": {"+3": {"guest": 1.63, "nearest_neighbours": [{"element": "O", "count": 4, "mean_charge": -1.18, "in_the_perfect_crystal": -1.27}]}, "+2": {"guest": 1.38, "nearest_neighbours": [{"element": "O", "count": 4, "mean_charge": -1.27, "in_the_perfect_crystal": -1.27}]}, "+1": {"guest": 0.88, "nearest_neighbours": [{"element": "O", "count": 4, "mean_charge": -1.29, "in_the_perfect_crystal": -1.27}]}, "−1": {"guest": 0.69, "nearest_neighbours": [{"element": "O", "count": 3, "mean_charge": -1.24, "in_the_perfect_crystal": -1.27}]}, "−2": {"guest": 0.59, "nearest_neighbours": [{"element": "Ge", "count": 2, "mean_charge": 1.66, "in_the_perfect_crystal": 2.53}, {"element": "O", "count": 3, "mean_charge": -1.27, "in_the_perfect_crystal": -1.27}]}}}, "second_code": {"method": "Our DFT code repeated the stable states in r²SCAN as single points on VASP's structures and spins, with its own PAW files and its own energies of the elements. It then searched each for a lower electronic state, with the spin free and the atoms held. The structures, the band edges, any change in a larger supercell and any hydrogen-like estimate are taken from the first calculation, so those aren't checked.", "levels_above_valence_band": {"(+3/+2)": {"VASP_eV": 0.11, "dft_eV": 0.07, "difference_as_percent_of_the_gap": -0.7}, "(+2/+1)": {"VASP_eV": 3.8, "dft_eV": 3.88, "difference_as_percent_of_the_gap": 1.4}, "(+1/−1)": {"VASP_eV": 4.51, "dft_eV": 4.67, "difference_as_percent_of_the_gap": 3.0}, "(−1/−2)": {"VASP_eV": 5.48, "dft_eV": 5.44, "difference_as_percent_of_the_gap": -0.7}}, "formation_energy_from_the_elements_in_mid_gap": {"VASP_eV": 0.03, "dft_eV": -0.02}, "search_by_charge": {"+3": "It found no state more than 0.05 eV lower.", "+2": "It found no state more than 0.05 eV lower.", "+1": "It found no state more than 0.05 eV lower.", "−1": "It found no state more than 0.05 eV lower.", "−2": "It found no state more than 0.05 eV lower."}}, "g0w0": {"method": "Our DFT code ran G₀W₀ from r²SCAN, without spin–orbit coupling, on the host's own cell, with a k-mesh of 3×3×3, and on the defect's closed shells, with the supercell's 72 sites and one k-point. A closed shell's quasiparticle gives the level with the atoms held, and our own code corrects that for the cell's size, taking its charge as a point. VASP's energy of the relaxation that follows is added where an electron leaves, and subtracted where one arrives. A level that takes several electrons at once is the mean of its steps. These levels weren't converged in the cell's size or checked against measurements, and a d or f level can depend strongly on the functional from which G₀W₀ starts.", "host's_gap_eV": 6.73, "levels": {"(−1/−2)": {"r²SCAN's_level_as_percent_of_HSE06's_gap": 100, "G₀W₀'s_level_above_its_valence_band_eV": 6.49, "as_percent_of_its_gap": 96, "steps": [{"from_charge": -1, "to_charge": -2, "G₀W₀'s_level_with_the_atoms_held_eV": 7.2, "r²SCAN's_relaxation_energy_eV": 0.62, "change_in_a_larger_supercell_eV": -0.09}]}}}}, "HSE06": {"method": {"name": "HSE06 supercell at one k-point, with the atoms relaxed from where r²SCAN left them after a search in PBEsol, and also from where the other hybrid did, and corrected for its size, with r²SCAN's changes of energy in a larger supercell of 162 atoms", "program": "Our DFT code, after the semilocal runs in VASP 6.6.1, with our own scripts for the search, the relaxations and the size correction", "known_error": "As it's run here, against 9 measured levels of interstitials (all in Si or Ge), this method was 0.13 eV off on average, or 12% of the gap (28% at worst), where guessing mid-gap is 26% off. Any that it didn't find in the gap (2) count as at its edge. That missed our pass mark, since it lacked over a fifth of the levels. It gave no value for 1 more. The tests of the method as it's run here weren't blind: the calculation, and our rules for which values count, were refined after results on those cases had been seen, though nothing was fitted to them."}, "values": {"host_band_gap_eV": 5.59, "stable_charges": [2, 1, 0, -1, -2], "transition_levels": [{"charges": "+2/+1", "above_valence_band_eV": 4.1, "below_conduction_band_eV": 1.48}, {"charges": "+1/0", "above_valence_band_eV": 4.98, "below_conduction_band_eV": 0.6}, {"charges": "0/-1", "above_valence_band_eV": 5.24, "below_conduction_band_eV": 0.34}, {"charges": "-1/-2", "above_valence_band_eV": 5.44, "below_conduction_band_eV": 0.14}], "capture_of_a_carrier": {"charge_before": 1, "captures": "hole", "zero_phonon_line_eV": 4.1, "relaxation_energy_eV": 1.35, "mean_phonon_energy_meV": null, "huang_rhys_factor": null, "classical_barrier_to_nonradiative_capture_eV": null, "emission_peak_if_radiative_eV": 2.75, "emission_width_at_300_K_eV": 0.73}}}, "DD-RSH-CAM": {"method": {"name": "DD-RSH-CAM supercell at one k-point, with the atoms relaxed from where r²SCAN left them after a search in PBEsol, and also from where the other hybrid did, and corrected for its size, with r²SCAN's changes of energy in a larger supercell of 162 atoms", "program": "Our DFT code, after the semilocal runs in VASP 6.6.1, with our own scripts for the search, the relaxations and the size correction", "known_error": "As it's run here, against 9 measured levels of interstitials (all in Si or Ge), this method was 0.23 eV off on average, or 20% of the gap (54% at worst), and mostly too high, where guessing mid-gap is 26% off. Any that it didn't find in the gap (2) count as at its edge. That missed our pass mark, since it lacked over a fifth of the levels. It gave no value for 1 more. The tests of the method as it's run here weren't blind: the calculation, and our rules for which values count, were refined after results on those cases had been seen, though nothing was fitted to them."}, "values": {"host_band_gap_eV": 8.38, "stable_charges": [3, 2, 0, -2], "transition_levels": [{"charges": "+3/+2", "above_valence_band_eV": 1.03, "below_conduction_band_eV": 7.35}, {"charges": "+2/0", "above_valence_band_eV": 6.55, "below_conduction_band_eV": 1.82}, {"charges": "0/-2", "above_valence_band_eV": 7.39, "below_conduction_band_eV": 0.99}]}}}, "formation_energy_from_the_elements_in_mid_gap": {"about": "The guest comes from its element at 0 K, and any atom that it replaces returns to its own, so no compound limits their chemical potentials. The Fermi level is in the middle of HSE06's gap, and each method has its own lowest charge there. The elements have r²SCAN's structures and magnetic orders in each method, but for weak moments and moves worth under 0.05 eV, and any change that r²SCAN found in a larger supercell is added in each. Unless it's noted otherwise, the r²SCAN and rev-vdW-DF2 values are VASP's, shifted by our DFT code's difference from it on single points in r²SCAN. The HSE06 value comes from the same code and supercells as its levels, with no dispersion forces. The rev-vdW-DF2 value comes from single points in VASP on r²SCAN's structures and spins, at each charge within 0.5 eV of the lowest in r²SCAN. HSE06's and rev-vdW-DF2's formation energies haven't been checked against measurements. HSE06's value rests on elemental Co, and a hybrid is poorly suited to a magnetic metal.", "r²SCAN": {"program": "VASP, shifted towards our DFT code", "charge": 2, "energy_eV": -0.02}, "HSE06": {"program": "our DFT code", "charge": 2, "energy_eV": -0.91, "by_charge_with_fermi_level_at_valence_band_top_eV": {"+2": -6.5, "+1": -2.39, "0": 2.59, "−1": 7.83, "−2": 13.28}}, "rev-vdW-DF2": {"program": "VASP, shifted towards our DFT code", "charge": 2, "energy_eV": 0.74}, "agreement": {"on_the_sign": "they disagree", "spread_eV": 1.65, "spread_as_percent_of_the_mean_size": 296}}, "explaining_quantities": {"about": "These are for the first supercell, and the charges that came out stable, except those whose energy is only an estimate. Each functional relaxes from the last one's structure, and stops once it's predicted to gain under 8 meV more (16 in r²SCAN, after its first step), so distances may be a few hundredths of an Å off its own minimum, or still the last one's. One k-point can split bonds that should be equal, by as much as 6% for a soft centre in a narrow gap, and so a splitting of that size doesn't show a real distortion. A guest's move off its site may be false too. Orbitals are Kohn–Sham ones at the supercell's one k-point, which misses the band edges, and count from that functional's own valence-band top with no correction for the cell's charge, so they aren't transition levels. The nearest atoms needn't all be bonded.", "host_band_edges_on_r²SCAN's_structure_with_the_mean_potentials_aligned": {"r²SCAN": {"valence_band_top_eV": 0.0, "conduction_band_bottom_eV": 4.24}, "HSE06": {"valence_band_top_eV": -0.88, "conduction_band_bottom_eV": 4.61}}, "host_static_permittivity_in_r²SCAN_principal_values": [5.9, 5.9, 6.0], "r²SCAN": {"moments_and_shares": "within VASP's atomic spheres", "by_charge": {"+3": {"nearest_atoms_Å": {"O": [1.73, 1.89, 1.94, 2.06]}, "largest_move_of_a_host_atom_Å": 1.48, "the_cell's_moment_μB": 4, "moment_on_the_guest_μB": 2.95, "highest_filled_orbital": {"eV": 0.1, "percent_on_the_guest": 0}, "lowest_empty_orbital": {"eV": 1.57, "percent_on_the_guest": 71}}, "+2": {"nearest_atoms_Å": {"O": [1.96, 1.98, 1.98, 1.99]}, "largest_move_of_a_host_atom_Å": 0.37, "the_cell's_moment_μB": 3, "moment_on_the_guest_μB": 2.67, "highest_filled_orbital": {"eV": 0.88, "percent_on_the_guest": 91}, "lowest_empty_orbital": {"eV": 3.19, "percent_on_the_guest": 94}}, "+1": {"nearest_atoms_Å": {"O": [1.97, 2.05, 2.08, 2.09]}, "largest_move_of_a_host_atom_Å": 0.24, "the_cell's_moment_μB": 2, "moment_on_the_guest_μB": 2.0, "highest_filled_orbital": {"eV": 3.59, "percent_on_the_guest": 89}, "lowest_empty_orbital": {"eV": 4.32, "percent_on_the_guest": 4}}, "-1": {"nearest_atoms_Å": {"O": [1.81, 2.04, 2.12], "Ge": [2.23, 2.25]}, "largest_move_of_a_host_atom_Å": 1.64, "the_cell's_moment_μB": 0, "highest_filled_orbital": {"eV": 2.21, "percent_on_the_guest": 81}, "lowest_empty_orbital": {"eV": 4.32, "percent_on_the_guest": 49}}, "-2": {"nearest_atoms_Å": {"O": [1.92, 2.09], "Ge": [2.22, 2.22]}, "largest_move_of_a_host_atom_Å": 1.83, "the_cell's_moment_μB": 1, "moment_on_the_guest_μB": 1.05, "highest_filled_orbital": {"eV": 3.68, "percent_on_the_guest": 60}, "lowest_empty_orbital": {"eV": 4.7, "percent_on_the_guest": 3}}}}, "HSE06": {"moments_and_shares": "Hirshfeld's and Voronoi's, in our DFT code", "by_charge": {"+2": {"nearest_atoms_Å": {"O": [1.97, 1.98, 1.99, 2.0]}, "largest_move_of_a_host_atom_Å": 0.34, "the_cell's_moment_μB": 3, "moment_on_the_guest_μB": 2.72, "highest_filled_orbital": {"eV": 0.07, "percent_on_the_guest": 72}, "lowest_empty_orbital": {"eV": 5.44, "percent_on_the_guest": 87}}, "+1": {"nearest_atoms_Å": {"O": [2.04, 2.1, 2.1, 2.12]}, "largest_move_of_a_host_atom_Å": 0.21, "the_cell's_moment_μB": 2, "moment_on_the_guest_μB": 1.92, "highest_filled_orbital": {"eV": 3.83, "percent_on_the_guest": 87}, "lowest_empty_orbital": {"eV": 5.89, "percent_on_the_guest": 3}}, "0": {"nearest_atoms_Å": {"O": [1.85, 2.06, 2.23], "Ge": [2.37]}, "largest_move_of_a_host_atom_Å": 0.93, "the_cell's_moment_μB": 3, "moment_on_the_guest_μB": 2.58, "highest_filled_orbital": {"eV": 3.34, "percent_on_the_guest": 19}, "lowest_empty_orbital": {"eV": 6.04, "percent_on_the_guest": 7}}, "-1": {"nearest_atoms_Å": {"O": [1.96, 2.09, 2.15, 2.35], "Ge": [2.35, 2.36]}, "largest_move_of_a_host_atom_Å": 1.88, "the_cell's_moment_μB": 2, "moment_on_the_guest_μB": 2.13, "highest_filled_orbital": {"eV": 2.71, "percent_on_the_guest": 23}, "lowest_empty_orbital": {"eV": 5.54, "percent_on_the_guest": 16}}, "-2": {"nearest_atoms_Å": {"O": [1.91, 2.08, 2.3], "Ge": [2.23, 2.23]}, "largest_move_of_a_host_atom_Å": 1.94, "the_cell's_moment_μB": 1, "moment_on_the_guest_μB": 1.14, "highest_filled_orbital": {"eV": 3.54, "percent_on_the_guest": 42}, "lowest_empty_orbital": {"eV": 6.26, "percent_on_the_guest": 2}}}}, "DD-RSH-CAM": {"moments_and_shares": "Hirshfeld's and Voronoi's, in our DFT code", "by_charge": {"+3": {"nearest_atoms_Å": {"O": [1.97, 2.05, 2.13, 2.15, 2.17]}, "largest_move_of_a_host_atom_Å": 1.49, "the_cell's_moment_μB": 4, "moment_on_the_guest_μB": 2.85, "highest_filled_orbital": {"eV": 0.07, "percent_on_the_guest": 0}, "lowest_empty_orbital": {"eV": 6.31, "percent_on_the_guest": 3}}, "+2": {"nearest_atoms_Å": {"O": [1.97, 1.98, 1.99, 2.0]}, "largest_move_of_a_host_atom_Å": 0.33, "the_cell's_moment_μB": 3, "moment_on_the_guest_μB": 2.82, "highest_filled_orbital": {"eV": -0.04, "percent_on_the_guest": 0}, "lowest_empty_orbital": {"eV": 8.48, "percent_on_the_guest": 4}}, "0": {"nearest_atoms_Å": {"O": [1.86, 2.06, 2.24], "Ge": [2.4]}, "largest_move_of_a_host_atom_Å": 0.99, "the_cell's_moment_μB": 3, "moment_on_the_guest_μB": 2.78, "highest_filled_orbital": {"eV": 3.89, "percent_on_the_guest": 16}, "lowest_empty_orbital": {"eV": 8.87, "percent_on_the_guest": 2}}, "-2": {"nearest_atoms_Å": {"O": [1.94, 2.13, 2.21], "Ge": [2.42, 2.43]}, "largest_move_of_a_host_atom_Å": 2.01, "the_cell's_moment_μB": 3, "moment_on_the_guest_μB": 2.74, "highest_filled_orbital": {"eV": 4.87, "percent_on_the_guest": 13}, "lowest_empty_orbital": {"eV": 9.04, "percent_on_the_guest": 2}}}}}, "structure": {"host": {"relaxed_in": "r²SCAN", "relaxed_by": "our DFT code", "cell": {"a": 4.988, "c": 5.674}, "sites": [["Ge", "3a", 0.4511, 0, "1/3"], ["O", "6c", 0.093, 0.6968, 0.4232]], "starting_structure": "a measured one from the Crystallography Open Database"}, "defect_in_r²SCAN": {"supercell_vectors_Å": [[-4.988, -8.639, 0.0], [-9.975, 0.0, 0.0], [0.0, 0.0, -11.349]], "the_16_nearest_atoms_from_the_guest_by_charge_Å": {"+3": [["O", -0.85, -1.49, -0.22], ["O", -0.68, 1.39, -1.09], ["O", 1.63, -0.71, 0.79], ["O", -0.33, 0.42, 1.99], ["Ge", 0.92, -0.78, 2.45], ["O", 2.21, -0.33, -1.82], ["O", 1.58, 2.5, -0.05], ["Ge", -2.6, -1.47, -0.65], ["Ge", 2.61, -1.52, -0.58], ["Ge", 0.0, 3.03, -0.61], ["Ge", -1.76, 0.97, -2.53], ["O", -2.79, -0.34, -1.99], ["O", -3.26, -0.8, 0.84], ["O", -0.19, -2.01, -2.86], ["O", -0.01, -2.16, 2.94], ["O", 1.86, -3.03, -1.01]], "+2": [["O", -1.75, -0.72, 0.54], ["O", 1.16, 1.06, 1.19], ["O", 0.3, -1.87, -0.56], ["O", 0.4, 1.5, -1.26], ["Ge", -1.36, -2.4, -0.03], ["Ge", 1.43, 2.4, -0.04], ["O", 1.12, -1.46, 2.32], ["O", -1.79, 0.23, -2.39], ["Ge", -1.24, 1.86, -2.0], ["Ge", 2.28, -0.18, 1.94], ["O", -1.98, 2.47, -0.53], ["O", 3.22, -0.51, 0.49], ["Ge", -2.83, -0.19, 1.91], ["Ge", 1.3, -2.53, -1.96], ["O", -1.74, 0.19, 3.23], ["O", 1.07, -1.39, -3.27]], "+1": [["O", -0.8, -1.78, -0.32], ["O", -1.04, 1.14, -1.35], ["O", -0.23, 1.53, 1.39], ["O", 2.06, -0.03, 0.38], ["Ge", -1.94, -1.31, 1.04], ["Ge", 2.35, 1.13, -0.97], ["O", 1.48, 0.47, -2.37], ["O", -0.99, -0.96, 2.51], ["Ge", -0.2, 0.64, -2.89], ["Ge", -0.25, 0.59, 2.94], ["O", -3.06, -0.1, 0.4], ["Ge", -2.79, 1.02, -0.95], ["O", 1.74, 2.68, -0.41], ["Ge", 0.7, 3.02, 0.99], ["Ge", -0.2, -3.35, -0.91], ["Ge", 3.11, -1.37, 0.96]], "-1": [["O", 0.72, 1.61, -0.4], ["O", -0.52, -1.95, 0.31], ["O", 0.03, 1.04, 1.85], ["Ge", 0.38, 0.02, -2.2], ["Ge", -2.18, 0.51, -0.26], ["O", 2.24, -0.33, 0.66], ["Ge", 2.66, 1.03, -0.57], ["Ge", -1.73, -1.77, 1.67], ["Ge", 1.09, 2.5, 1.27], ["O", 2.19, 0.21, -2.12], ["O", -2.85, -0.56, 1.08], ["O", -0.68, -1.36, 3.02], ["O", -0.16, -1.48, -3.04], ["Ge", 0.07, 0.2, 3.41], ["O", -3.03, 0.0, -1.76], ["Ge", 0.16, -3.49, -0.36]], "-2": [["O", 0.98, 1.6, -0.42], ["O", 0.15, 0.99, 1.83], ["O", -0.47, -2.12, 0.26], ["Ge", 0.46, -0.1, -2.17], ["Ge", -2.16, 0.41, -0.31], ["O", 2.42, -0.44, 0.71], ["Ge", -1.67, -1.84, 1.6], ["Ge", 2.75, 0.93, -0.54], ["Ge", 1.28, 2.41, 1.26], ["O", 2.28, 0.07, -2.1], ["O", -2.87, -0.68, 1.09], ["O", -0.59, -1.45, 2.96], ["Ge", 0.17, 0.1, 3.35], ["O", -0.02, -1.62, -3.06], ["O", -3.03, -0.18, -1.8], ["O", -2.93, 2.03, 0.06]]}}}, "notes": {"on all the methods": ["Charges from +5 to −3 were calculated, in a supercell of 72 atoms whose images lie 10.0 Å apart. There, at one mean-value k-point, away from Γ, VASP relaxed 179 defect structures with PBEsol, and then, with r²SCAN, the best at each charge that the defect held. A relaxation stops, often at its first step in the second functional, once it is predicted to gain under 4 meV more in the first or 8 meV in the second (16 after its first step), and that gain is counted. One that runs out of steps may have up to 50 meV left. The size correction (after Kumagai and Oba) uses a static permittivity of 5.9 to 6.0 by axis. Of the structures in PBEsol, 72 began from random places, at charges of +4, +3, +2, +1, −1 and −2, and 14 of these came to no usable end. Where PBEsol left other forms near the best there, the lowest few were relaxed in r²SCAN too. Last, 14 in PBEsol began from the best structure of a nearby charge, which led to a lower state at a charge of 0. That stage, with its finds carried to nearby charges, lowered the first supercell's own state by 0.38 eV at +3, 0.09 eV at +2 and 0.34 eV at 0. Since the first supercell's size can decide between close structures, two more of them, at a charge of +1, were relaxed in r²SCAN in a larger one too. No clearly lower state came of that.", "Only its likeliest places and some random ones were calculated, so a lower one may have been missed.", "A guest that takes a host atom's site, and leaves that atom between the others, can count as this defect too, but the search often misses such forms. The values aren't compared with those of the two as separate defects, which may cost less.", "Only the nearest neighbours are listed, so longer bonds may be left out.", "Every value leaves out spin–orbit coupling, which in r²SCAN hardly changes the host's gap.", "The host was relaxed with its symmetry kept. On a coarser k-mesh that both codes took, VASP's gap with the supercell's PAW files differs from our DFT code's in HSE06 by −0.032 eV (−0.6%), and in DD-RSH-CAM by −0.039 eV (−0.5%).", "DD-RSH-CAM's share of exact exchange comes from the electronic permittivity in r²SCAN, and wasn't made self-consistent. Fitted to the screening in the random-phase approximation on r²SCAN's bands, its inverse range is 1.37 Å⁻¹.", "The search can still miss a lower structure. In 91 settled defects of a random sample, twelve further random starting structures at each charge that they held lowered the least energy at some Fermi level by over 0.1 eV in 11, in r²SCAN's first supercell. The median of those falls was 0.4 eV (17% of the gap), and the largest 1.9 eV. Counting unstable charges too, 27 of 424 states fell by over 0.1 eV. This record's values include no such further random structures.", "At a charge of +3, +2 and 0, the search's last stage replaced its earlier state, for a gain of under 0.5 eV. That earlier state could still be the lower in a larger supercell or a hybrid.", "To scale any error here, 0.1 eV is 1.8% of this crystal's gap in HSE06. The tests and other runs of ours that the methods' notes cite mostly used earlier builds of the programs."], "on r²SCAN": ["Aligned by the mean electrostatic potential, HSE06's valence-band top lies 0.88 eV below r²SCAN's, and its conduction-band bottom 0.37 eV above r²SCAN's, whose gap is 4.24 eV with the supercell's settings. Unless it is said below, a deep level stays put while those edges move, so its depth changes by that edge's shift.", "With r²SCAN, VASP also relaxed the states that are stable or nearly so in a larger supercell, of 162 atoms whose images lie 14.3 Å apart, and corrected them likewise. That changed their energies by +0.27 eV at +3, 0.00 eV at +2, −0.02 eV at +1, 0.00 eV at 0, 0.00 eV at −1 and −0.09 eV at −2. The results include those changes, while the structures and the relaxation that follows a capture are the first cell's. Any other charge takes the change of the nearest one that was repeated. Counting from the valence-band top, the first cell alone gave (+3/+2) at 0.38 eV; (+2/+1) at 3.82 eV; (+1/−1) at 4.50 eV. A still larger cell might move (+3/+2) by up to as much again, either way.", "The level (+1/−1) takes more than one electron at once (negative U), and there the charge 0 lies 0.43 eV higher.", "At a charge of +3, with four unpaired electrons and 77% of the atoms' spin on one Co, it has 4 O at 1.73 to 2.06 Å, and one Ge atom has moved 1.5 Å away from it. At a charge of +2, with three unpaired electrons and 92% of the atoms' spin on one Co, it has 4 O at 1.96 to 1.99 Å. At a charge of +1, with two unpaired electrons and 94% of the atoms' spin on one Co, it has 4 O at 1.97 to 2.09 Å. At a charge of −1, it has 3 O at 1.81 to 2.12 Å, and one O atom has moved 1.6 Å off its site.", "From its element at 0 K, whatever else that would form, it costs 0.02 eV less.", "At a charge of +1 the defect can capture a hole from the valence-band top, which frees 3.80 eV. The atoms then rearrange, by 14.4 amu^½ Å in mass-weighted distance, and give 1.35 eV to phonons, so the emission peaks at 2.45 eV. Of that relaxation, 0.41 eV is the correction for the cell's size, mostly for the ions' polarisation beyond it. The motion and its forces are only those within the cell. An atom moves by 1.5 Å or more, even to the nearest copy of the final structure. Any error in HSE06's gap passes into these energies. One pair of parabolas doesn't describe so long a move, so the phonons' energy, the Huang–Rhys factor and the barrier can't be trusted. This isn't the light of a transition within Co's own d or f shells, which wasn't calculated. The hole is taken from its band's edge, though by this method it first traps itself in this crystal, by 0.81 eV, which would lower the zero-phonon line by as much. In our tests of an earlier version of this method in GaN, emission peaks were 0.15 to 0.9 eV too low, or 4 to 26% of its gap.", "Where Co has a partly filled d or f shell, its levels are less sure, since r²SCAN misplaces such a shell. That near the valence-band top, and at so high a charge, (+3/+2) may not lie in the gap at all, given the error of the correction for the cell's size. That near the conduction-band bottom, and at so high a charge, (−1/−2) may not lie in the gap at all, given the error of the correction for the cell's size.", "At a charge of +5 the atoms that have moved form a chain of bonds from the defect to its own image, and that structure has no energy from a larger supercell. In r²SCAN, 58 other states with such a chain rose in one by a median of 0.4 eV (6% of the gap) more than is usual for their crystal and charge, so the energy and levels at that charge aren't settled.", "These numbers aren't settled, and are only for information. With the Fermi level at the valence-band top, the formation energy came out at −3.27 eV at a charge of +5.", "O₂ is taken as no richer than at 1000 K and 1 bar, and all else is at 0 K. With the Fermi level less than 2.74 eV above the valence-band top its energy is below zero, so it would form until it had pushed the Fermi level back.", "At a charge of +4, where it isn't stable, the last carriers may be the band's own, which only so small a cell holds near the defect. The size correction reaches 5.0 eV in the first supercell, so the energy at a charge of +4, +3, +2 and −3 is less sure. The level (+3/+2) lies inside r²SCAN's own valence band, and would leave the gap if it moved with that edge to HSE06's. The level (−1/−2) lies inside r²SCAN's own conduction band, and would leave the gap if it moved with that edge to HSE06's. By this method, the last hole at a charge of +3 is bound hardly more deeply, if at all, than one that traps itself in the perfect crystal, which gains 0.81 eV with its self-interaction avoided. So it may belong or pass to the host, and that charge may not be stable. HSE06 often makes so wide a gap too narrow, by a few tenths of an eV or, in the widest, by over 2 eV, so levels may lie further from one edge or both than is given, and one just inside the true gap may be missed. The edges' error also passes into the formation energies of charged states, and of those with a shallow or localised carrier.", "The chemical potentials rest on energies at 0 K in r²SCAN, by our DFT code, of the elements, the host and any competing phases, each relaxed within its symmetry and searched for lower magnetic states in small cells. Those phases were picked from lists of known and predicted crystals by earlier calculations and learned potentials' estimates, so one may have been missed. Unmeasured cells that seem to be only the host with a little of the guest weren't counted."], "on HSE06": ["Our DFT code then relaxed the perfect cell and 16 of the defect's structures in HSE06, on the same lattice. The perfect cell's atoms moved by up to 0.06 Å, which gained 0.86 eV, and the defect's structures were given the same moves beforehand. The valence-band top and the gap of 5.58 eV are HSE06's by our DFT code for the crystal's own cell, whose atoms were relaxed likewise, but on a k-mesh and with its symmetry kept. That widened the gap by 0.10 eV.", "At each structure's end our DFT code searched for a lower electronic state, with the net spin free. The atoms were held in that search, so it can miss a state that is lower only once they have moved. At a charge of +3 the state that counts is that search's, with four unpaired electrons, and lies 0.38 eV below the state with two unpaired electrons from which the search began, which is part of its gain on relaxing.", "At a charge of +4 the defect was also relaxed from the structure and spin that it has in DD-RSH-CAM, which gave the state that counts, whose gain on relaxing is from there. At a charge of +3 the defect was also relaxed from the structure and spin that it has in DD-RSH-CAM, which gave no clearly lower state that it holds tightly. At a charge of 0 the defect was also relaxed from the structure and spin that it has in DD-RSH-CAM, which gave the state that counts, whose gain on relaxing is from there. At a charge of −1 the defect was also relaxed from the structure and spin that it has in DD-RSH-CAM, which gave the state that counts, whose gain on relaxing is from there. At a charge of −2 the defect was also relaxed from the structure and spin that it has in DD-RSH-CAM, which gave no clearly lower state that it holds tightly.", "With r²SCAN, VASP also relaxed the states that are stable or nearly so in a larger supercell, of 162 atoms whose images lie 14.3 Å apart, and corrected them likewise. That changed their energies by +0.27 eV at +3, 0.00 eV at +2, −0.02 eV at +1, 0.00 eV at 0, 0.00 eV at −1 and −0.09 eV at −2. HSE06 wasn't run in that cell, and its energies at those charges are given the same changes. A still larger cell might move a level by up to as much again, either way. Any other charge takes the change of the nearest one that was repeated.", "As the Fermi level rises through the gap, the defect's charge goes from +2 to +1, then 0, then −1, then −2. (+2/+1) lies 4.10 eV above the valence-band top and 1.48 eV below the conduction-band bottom. (+1/0) lies 4.98 eV above the valence-band top and 0.60 eV below the conduction-band bottom. (0/−1) lies 5.24 eV above the valence-band top and 0.34 eV below the conduction-band bottom. (−1/−2) lies 5.44 eV above the valence-band top and 0.14 eV below the conduction-band bottom.", "Counting from the valence-band top, the study from r²SCAN's energies, in HSE06's gap of 5.49 eV on r²SCAN's structure, has (+3/+2) at 0.11 eV; (+2/+1) at 3.80 eV; (+1/−1) at 4.51 eV; (−1/−2) at 5.48 eV.", "At a charge of +2, with three unpaired electrons and 91% of the atoms' spin on one Co, it has 4 O at 1.99 Å. At a charge of +1, with two unpaired electrons and 95% of the atoms' spin on one Co, it has 4 O at 2.04 to 2.12 Å. At a charge of 0, with three unpaired electrons and 86% of the atoms' spin on one Co, it has 3 O at 1.85 to 2.23 Å, and 2 O atoms have moved 0.8 to 0.9 Å off their sites. At a charge of −1, with two unpaired electrons and 83% of the atoms' spin on one Co, it has 4 O at 1.96 to 2.35 Å and 2 Ge at 2.35 Å, and one O atom has moved 1.9 Å off its site. At a charge of −2, with one unpaired electron and 81% of the atoms' spin on one Co, it has 3 O at 1.91 to 2.30 Å and 2 Ge at 2.23 Å, and one O atom has moved 1.9 Å off its site.", "The defect's own relaxation in HSE06 gained 0.48 eV at +5, 0.19 eV at +4, 0.56 eV at +3, 0.03 eV at +2, 0.07 eV at +1, 0.08 eV at 0, 0.31 eV at −1, 0.15 eV at −2 and 0.16 eV at −3.", "At a charge of +1 the defect can capture a hole from the valence-band top, which frees 4.10 eV. The atoms then rearrange, by 14.2 amu^½ Å in mass-weighted distance, and give 1.35 eV to phonons, so the emission peaks at 2.75 eV. Of that relaxation, 0.41 eV is the correction for the cell's size, mostly for the ions' polarisation beyond it. The motion and its forces are only those within the cell. An atom moves by 1.5 Å or more, even to the nearest copy of the final structure. Any error in HSE06's gap passes into these energies. One pair of parabolas doesn't describe so long a move, so the phonons' energy, the Huang–Rhys factor and the barrier can't be trusted. This isn't the light of a transition within Co's own d or f shells, which wasn't calculated. This hybrid's light, as it's calculated here, wasn't checked against measurement.", "Where Co has a partly filled d or f shell, its levels are less sure, since its starting structures and spins come from semilocal functionals, and a hybrid too can misplace such a shell. That near the conduction-band bottom, and at so high a charge, (−1/−2) may not lie in the gap at all, given the error of the correction for the cell's size.", "The charge −1 is stable by only 0.10 eV, which is within this method's error, so it may not be stable at all. HSE06 often makes so wide a gap too narrow, by a few tenths of an eV or, in the widest, by over 2 eV, so levels may lie further from one edge or both than is given, and one just inside the true gap may be missed."], "on DD-RSH-CAM": ["Our DFT code then relaxed the perfect cell and 17 of the defect's structures in DD-RSH-CAM, on the same lattice. The perfect cell's atoms moved by up to 0.12 Å, which gained 3.44 eV, and the defect's structures were given the same moves beforehand. The valence-band top and the gap of 8.38 eV are DD-RSH-CAM's by our DFT code for the crystal's own cell, whose atoms were relaxed likewise, but on a k-mesh and with its symmetry kept. That widened the gap by 0.43 eV. DD-RSH-CAM's share of exact exchange falls from 100% at short range to 34% at long range, which is the inverse of the crystal's electronic permittivity, and is half way between at 0.3 Å.", "At each structure's end our DFT code searched for a lower electronic state, with the net spin free. The atoms were held in that search, so it can miss a state that is lower only once they have moved. At a charge of +5 the state that counts is that search's, with six unpaired electrons, and lies 0.08 eV below the state with four unpaired electrons from which the search began, which is part of its gain on relaxing. At a charge of +4 the state that counts is that search's, with five unpaired electrons, and lies 0.07 eV below the state with three unpaired electrons from which the search began, which is part of its gain on relaxing. At a charge of +3 the state that counts is that search's, with four unpaired electrons, and lies 0.03 eV below the state with two unpaired electrons from which the search began, which is part of its gain on relaxing. At a charge of 0 the state that counts is that search's, with three unpaired electrons, and lies 1.57 eV below the state with one unpaired electron from which the search began, which is part of its gain on relaxing. At a charge of −1 the state that counts is that search's, with two unpaired electrons, and lies 1.85 eV below the state with no net spin from which the search began, which is part of its gain on relaxing. At a charge of −2 the state that counts is that search's, with three unpaired electrons, and lies 1.10 eV below the state with one unpaired electron from which the search began, which is part of its gain on relaxing. At a charge of −3 the state that counts is that search's, with two unpaired electrons, and lies 1.35 eV below the state with no net spin from which the search began, which is part of its gain on relaxing.", "At a charge of +3 the defect was also relaxed from the structure and spin that it has in HSE06, which gave no clearly lower state that it holds tightly. At a charge of 0 the defect was also relaxed from the structure and spin that it has in HSE06, which gave no clearly lower state that it holds tightly. At a charge of −1 the defect was also relaxed from the structure and spin that it has in HSE06, which gave no clearly lower state that it holds tightly. At a charge of −2 the defect was also relaxed from the structure and spin that it has in HSE06, which gave no clearly lower state that it holds tightly.", "With r²SCAN, VASP also relaxed the states that are stable or nearly so in a larger supercell, of 162 atoms whose images lie 14.3 Å apart, and corrected them likewise. That changed their energies by +0.27 eV at +3, 0.00 eV at +2, −0.02 eV at +1, 0.00 eV at 0, 0.00 eV at −1 and −0.09 eV at −2. DD-RSH-CAM wasn't run in that cell, and its energies at those charges are given the same changes. A still larger cell might move a level by up to as much again, either way. Any other charge takes the change of the nearest one that was repeated.", "As the Fermi level rises through the gap, the defect's charge goes from +3 to +2, then 0, then −2. (+3/+2) lies 1.03 eV above the valence-band top and 7.35 eV below the conduction-band bottom. (+2/0) lies 6.55 eV above the valence-band top and 1.82 eV below the conduction-band bottom. It takes more than one electron at once (negative U), and there the charge +1 lies 0.32 eV higher. (0/−2) lies 7.39 eV above the valence-band top and 0.99 eV below the conduction-band bottom. It takes more than one electron at once (negative U), and there the charge −1 lies 0.35 eV higher.", "Counting from the valence-band top, the study from r²SCAN's energies, in HSE06's gap of 5.5 eV, has (+3/+2) at 0.11 eV; (+2/+1) at 3.80 eV; (+1/−1) at 4.51 eV; (−1/−2) at 5.48 eV. That puts (+3/+2) 5.38 eV, (+2/+1) 1.69 eV, (+1/−1) 0.98 eV and (−1/−2) 0.01 eV below HSE06's conduction-band bottom.", "At a charge of +3, with four unpaired electrons and 71% of the atoms' spin on one Co, it has 5 O at 1.97 to 2.17 Å, and one Ge atom has moved 1.5 Å off its site. At a charge of +2, with three unpaired electrons and 94% of the atoms' spin on one Co, it has 4 O at 1.99 Å. At a charge of 0, with three unpaired electrons and 93% of the atoms' spin on one Co, it has 3 O at 1.86 to 2.24 Å, and 2 O atoms have moved 0.9 to 1.0 Å off their sites. At a charge of −2, with three unpaired electrons and 91% of the atoms' spin on one Co, it has 3 O at 1.94 to 2.21 Å, and one O atom has moved 2.0 Å off its site.", "The defect's own relaxation in DD-RSH-CAM gained 2.78 eV at +5, 2.36 eV at +4, 1.76 eV at +3, 0.09 eV at +2, 0.24 eV at +1, 1.84 eV at 0, 2.36 eV at −1, 1.92 eV at −2 and 1.99 eV at −3.", "The following capture's numbers are only for information, and aren't settled, since one of its two states isn't counted as stable. Of that relaxation, 0.39 eV is the correction for the cell's size, mostly for the ions' polarisation beyond it. The motion and its forces are only those within the cell. By the forces that set off that motion, the phonons' mean energy is 51 meV, and so the Huang–Rhys factor is 43. That makes the band 0.78 eV wide at half its height in the cold, and 0.90 eV at 300 K. The two states' parabolas cross 1.9 eV up, which is the classical barrier to capture without light. Any error in DD-RSH-CAM's gap passes into these energies. That isn't among the levels above, since the state at a charge of +1 misses being stable by 0.32 eV where it comes nearest. In that state, with two unpaired electrons and 96% of the atoms' spin on one Co, it has 5 O at 2.11 to 2.54 Å.", "Where Co has a partly filled d or f shell, its levels are less sure, since its starting structures and spins come from semilocal functionals, and a hybrid too can misplace such a shell.", "In the study in r²SCAN, the last hole at a charge of +3 is bound hardly more deeply, if at all, than one that traps itself in the perfect crystal, which gains 0.81 eV with its self-interaction avoided. So it may belong or pass to the host, and that charge may not be stable. In our tests on oxides of Zn, Cd or main-group metals, DD-RSH-CAM's gap was usually wider than the measured one, in nine of them by 0.7 eV on average. So this gap may be too wide, and levels may lie nearer one edge or both than is given.", "The search can miss holes that are trapped on separate anions, and the hybrid was given a further start for them only where its notes say so, on one choice of atoms. So a state with several holes may lie lower than any here, by some tenths of an eV or more, which would move or add levels on the valence band's side."]}, "run_times": ["HSE06 single point, with a search for lower states, in our DFT code, 2 runs (72 to 73 atoms): 269 to 738 s each on 8 vCPUs (AMD EPYC).", "HSE06 relaxation, with a search for lower states, in our DFT code, 19 runs (72 to 73 atoms): 606 to 4,639 s each on 8 vCPUs (AMD EPYC, Intel Xeon).", "HSE06 band edges of the host in our DFT code (9 atoms): 13 s on 16 vCPUs (AMD EPYC).", "HSE06 relaxation of the host's own cell in our DFT code (9 atoms): 27 s on 8 vCPUs (AMD EPYC).", "HSE06 band edges of the host in our DFT code (9 atoms): 71 s on 8 vCPUs (Intel Xeon).", "DD-RSH-CAM single point, with a search for lower states, in our DFT code, 2 runs (72 to 73 atoms): 865 to 1,512 s each on 8 vCPUs (AMD EPYC, Intel Xeon).", "DD-RSH-CAM relaxation, with a search for lower states, in our DFT code, 20 runs (72 to 73 atoms): 801 to 25,144 s each on 8 vCPUs (AMD EPYC, Intel Xeon).", "DD-RSH-CAM band edges of the host in our DFT code (9 atoms): 24 s on 16 vCPUs (AMD EPYC).", "DD-RSH-CAM relaxation of the host's own cell in our DFT code (9 atoms): 123 s on 8 vCPUs (Intel Xeon).", "DD-RSH-CAM band edges of the host in our DFT code (9 atoms): 52 s on 8 vCPUs (Intel Xeon).", "HSE06 single point of a reference in our DFT code (2 atoms): 372 s on 8 vCPUs (AMD EPYC).", "r²SCAN single point, with a search for lower states, in our DFT code, 6 runs (72 to 73 atoms): 60 to 315 s each on 8 vCPUs (AMD EPYC, Intel Xeon).", "r²SCAN single point of a reference in our DFT code (2 atoms): 17 s on 8 vCPUs (AMD EPYC).", "G₀W₀ of the host in our DFT code (9 atoms): 6 s on 16 vCPUs (AMD EPYC).", "G₀W₀ of a doped supercell in our DFT code (73 atoms): 113 s on 16 vCPUs (Intel Xeon)."]}